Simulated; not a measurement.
{"formula": "Ba4Bi2O9", "space_group": "P-1", "property": "large polarons", "method": {"name": "r²SCAN, by Fröhlich's model and Feynman's solution of it, from the band masses, the Born charges and the vibrations at Γ", "program": "dft", "known_error": "In our tests on six simple semiconductors and halides, the electrons' coupling lay within 20% of the value that follows from measurements in five (listed by Devreese, arXiv:cond-mat/0004497) and was half of it in CuCl (whose measured phonon we took from memory), and holes, edges of d or f bands and compounds of Pb, Bi or Po weren't tested."}, "notes": ["Spin–orbit coupling is left out. Where an edge is made of the levels of Bi, other than s levels, it can change that carrier's mass severalfold, and the other values change with the mass.", "Masses are in electron masses, at the polar phonons' energy from each band edge, and α is the Fröhlich coupling. The model leaves out short-range forces, which can trap a carrier whatever its α.", "The remaining notes are on the crystal's structure and ground state.", "The gap in r²SCAN is typically 20 to 30% too narrow, by our tests."], "caution": "Some of these results are doubtful; see the notes after them.", "structure": {"cell": {"a": 6.242, "b": 8.797, "c": 11.012, "alpha": 113.94, "beta": 105.86, "gamma": 90.93}, "sites": [["Ba", "2i", 0.151, 0.3879, 0.3097], ["Ba", "2i", 0.1507, 0.9104, 0.3111], ["Ba", "2i", 0.3263, 0.3265, 0.6594], ["Ba", "2i", 0.4948, 0.7435, 0.9952], ["Bi", "1a", 0, 0, 0], ["Bi", "1c", 0, 0.5, 0], ["Bi", "2i", 0.3484, 0.8445, 0.6771], ["O", "2i", 0.0547, 0.7604, 1.0048], ["O", "2i", 0.0675, 0.8115, 0.5141], ["O", "2i", 0.1261, 0.9347, 0.8263], ["O", "2i", 0.2238, 0.425, 0.8883], ["O", "2i", 0.2553, 0.5732, 0.1871], ["O", "2i", 0.2858, 0.6229, 0.687], ["O", "2i", 0.3267, 0.112, 0.1364], ["O", "2i", 0.4318, 0.2324, 0.4375], ["O", "2i", 0.4349, 0.0906, 0.7291]], "relaxed_in": "r²SCAN", "starting_structure": "a guess, made by putting other elements into another crystal's structure, and relaxing or resizing it with learned potentials"}, "values": {"electron_frohlich_coupling": 2.77, "electron_polaron_binding_meV": 128, "electron_polaron_mass_m_e": 1.5, "hole_frohlich_coupling": null, "hole_polaron_binding_meV": null, "hole_polaron_mass_m_e": null, "mean_longitudinal_polar_phonon_meV": 44}, "ground_state": {"method": "r²SCAN", "program": "dft", "energy_above_hull_meV_per_atom": 0, "magnetic_order": "none"}, "notes_on_the_results": {"notes": ["ε∞ is 4.64 and ε₀ is 21.7, and 1/ε∞ − 1/ε₀, as a mean over directions, is 0.169. The longitudinal polar modes that screen most lie between 20 and 78 meV. One mean stands for them only roughly.", "Electrons, at Γ: the conductivity mass is 0.86, and α uses ⟨√m⟩² = 0.82. Summed over the polar modes, α is 2.77, and with a mean phonon of 44 meV the length √(ħ/2mω) is 10.2 Å. The polaron is bound by 128 meV, and its mass is 1.5.", "Holes, at Γ: the conductivity mass is 9.8, and α uses ⟨√m⟩² = 12. Summed over the polar modes, α is 10.67, and with a mean phonon of 44 meV the length √(ħ/2mω) is 2.7 Å. The polaron is bound by 663 meV, and its mass is 2300. With the band's anisotropy, the coupling adds to the polaron's mass, to first order, as α = 13.53 would in a round band. By direction and band, the masses run from about 3.3 to 130 or more, so one mass stands for them only roughly. The polaron's binding and mass are unsure, since so strongly coupled a carrier may well trap itself and hop, which a large polaron's model doesn't describe. Many carriers would lie further from the edge than the band was followed, so the conductivity mass and the polaron's mass are rough. None of these numbers for the holes counts as a value, since in some directions their band turns back short of the energy at which its mass is fitted, so that the fitted masses jump from one direction to the next.", "Each band within 0.12 eV of an edge is calculated out to 0.4 Å⁻¹ from it, and interpolated smoothly between the calculated directions. The conductivity mass is from the carriers' mean squared speed in those bands, by Boltzmann's weights. Their kT is set to two fifths of the phonons' energy, so that a parabolic band's current would be carried at that energy.", "For the coupling and the range of masses, a band is taken as a parabola in each direction, which understates α and the polaron's mass where it flattens further out. Where it doesn't reach the phonons' energy, the parabola is fitted where it comes nearest to that, and is rough. In the coupling, a split-off band counts by its Boltzmann factor at 300 K, or is left out if it's over 0.04 eV away and flat in some direction. A polaron's mass is the conductivity mass times the factor that Feynman's whole solution gives for the ellipsoid that best fits its band.", "With so narrow a calculated gap, ε∞ and a light band's mass can be far off, and the polarons' values with them."]}, "run_times": {"this_property": ["r²SCAN DFPT Γ-point phonons, permittivity and Born charges with their ground state (30 atoms, 48 k-points, further k-points of its own for the field's response): 4.4 min on 16 vCPUs (AMD EPYC).", "r²SCAN single point with band energies (30 atoms, 20 k-points, bands at 189 k-points): 70 s on 16 vCPUs (AMD EPYC).", "Together these used 89 vCPU-minutes."]}}